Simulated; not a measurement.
{"formula": "BaCu2F8", "space_group": "C2", "property": "electric field gradients and quadrupole couplings", "method": {"name": "r²SCAN", "program": "dft", "known_error": "In our tests on 74 crystals, 83 quadrupole couplings of various elements lay typically 10% from the measured ones, and within 25% four times in five, though small ones can be far off."}, "notes": ["The gradients are for atoms at rest. Vzz is the tensor's principal value of largest size. A coupling is the size of eQVzz/h, for the isotope's tabulated quadrupole moment Q (Stone, IAEA, INDC(NDS)-0833, 2021). A site's number counts its element's sites in the structure's order.", "The remaining notes are on the crystal's structure and ground state.", "In our tests on oxides and fluorides of Cu or Ag that is beyond divalent, the gap in r²SCAN was typically 45 to 65% narrower than HSE06's, which may itself be too wide."], "values": {"sites": {"Ba": {"Vzz_1e21_V_per_m2": -4.64, "asymmetry": 0.05, "isotope": "137Ba", "quadrupole_coupling_size_MHz": 26.5, "highest_NQR_line_MHz": 13.2}, "Cu": {"Vzz_1e21_V_per_m2": -25.7, "asymmetry": 0.03, "Vzz_axis": "at 89° to its shortest bond (to F)", "isotope": "63Cu", "quadrupole_coupling_size_MHz": 137, "highest_NQR_line_MHz": 68.5}, "F1": {"Vzz_1e21_V_per_m2": 21.2, "asymmetry": 0.12}, "F2": {"Vzz_1e21_V_per_m2": 19.7, "asymmetry": 0.21}, "F3": {"Vzz_1e21_V_per_m2": 19.7, "asymmetry": 0.12}, "F4": {"Vzz_1e21_V_per_m2": 20.3, "asymmetry": 0.12}}}, "structure": {"cell": {"a": 12.422, "b": 5.166, "c": 5.544, "beta": 112.14}, "sites": [["Ba", "2a", 0, 0, 0], ["Cu", "4c", 0.2479, 0.0694, 0.7447], ["F", "4c", 0.1072, 0.1801, 0.6924], ["F", "4c", 0.1096, 0.4564, 0.1944], ["F", "4c", 0.1922, 0.9054, 0.4419], ["F", "4c", 0.1947, 0.7482, 0.9613]], "relaxed_in": "r²SCAN", "starting_structure": "a calculated one from the Alexandria database"}, "ground_state": {"method": "r²SCAN", "program": "dft", "energy_above_hull_meV_per_atom": 64, "magnetic_order": "none"}, "notes_on_the_results": {"notes": ["Among the atoms of Cu, Vzz lies along 2 different directions.", "By Löwdin's projections, Cu's d orbitals hold 8.94 electrons, and dxy + dx²−y² − (dxz + dyz)/2 − dz² is −0.86, with z along the axis of Vzz. These counts move charge from anions to cations, so they compare only between sites with like neighbours, and to about 0.03 electron. A positive imbalance makes Vzz more positive, but uneven p orbitals, which aren't counted, often outweigh it."]}, "run_times": {"this_property": ["r²SCAN single point with electric field gradients (11 atoms, 245 k-points): 23 s on 4 vCPUs (AMD EPYC).", "r²SCAN single point (11 atoms, 245 k-points): 37 s on 4 vCPUs (AMD EPYC).", "Together these used 4.0 vCPU-minutes."]}}